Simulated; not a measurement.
{"formula": "Ba2AsS3Br", "space_group": "Pnma", "property": "electric field gradients and quadrupole couplings", "method": {"name": "r²SCAN+rVV10", "program": "dft", "known_error": "In our tests on 74 crystals, 83 quadrupole couplings of various elements lay typically 10% from the measured ones, and within 25% four times in five, though small ones can be far off."}, "notes": ["The gradients are for atoms at rest. Vzz is the tensor's principal value of largest size. A coupling is the size of eQVzz/h, for the isotope's tabulated quadrupole moment Q (Stone, IAEA, INDC(NDS)-0833, 2021). A site's number counts its element's sites in the structure's order.", "The remaining notes are on the crystal's structure and ground state.", "The gap in r²SCAN+rVV10 is typically 20 to 30% too narrow, by our tests."], "structure": {"cell": {"a": 12.082, "b": 6.841, "c": 9.664}, "sites": [["Ba", "4c", 0.129, 0.25, 0.1544], ["Ba", "4c", 0.1608, 0.25, 0.6902], ["As", "4c", 0.4067, 0.25, 0.9725], ["S", "4c", 0.394, 0.25, 0.2037], ["S", "8d", 0.2094, 0.5046, 0.4221], ["Br", "4c", 0.4458, 0.25, 0.6059]], "relaxed_in": "r²SCAN+rVV10", "starting_structure": "a calculated one from the Open Quantum Materials Database"}, "values": {"sites": {"Ba1": {"Vzz_1e21_V_per_m2": 7.26, "asymmetry": 0.42, "isotope": "137Ba", "quadrupole_coupling_size_MHz": 41.4, "highest_NQR_line_MHz": 21.3}, "Ba2": {"Vzz_1e21_V_per_m2": -6.9, "asymmetry": 0.53, "isotope": "137Ba", "quadrupole_coupling_size_MHz": 39.4, "highest_NQR_line_MHz": 20.6}, "As": {"Vzz_1e21_V_per_m2": -20.1, "asymmetry": 0.02, "isotope": "75As", "quadrupole_coupling_size_MHz": 151, "highest_NQR_line_MHz": 75.7}, "S1": {"Vzz_1e21_V_per_m2": 16.0, "asymmetry": 0.14, "isotope": "33S", "quadrupole_coupling_size_MHz": 26.9, "highest_NQR_line_MHz": 13.5}, "S2": {"Vzz_1e21_V_per_m2": 16.4, "asymmetry": 0.09, "isotope": "33S", "quadrupole_coupling_size_MHz": 27.5, "highest_NQR_line_MHz": 13.7}, "Br": {"Vzz_1e21_V_per_m2": -4.87, "asymmetry": 0.29, "Vzz_axis": "at 30° to its shortest bond (to Ba)", "isotope": "79Br", "quadrupole_coupling_size_MHz": 36.3, "highest_NQR_line_MHz": 18.4}}}, "ground_state": {"method": "r²SCAN+rVV10", "program": "dft", "energy_above_hull_meV_per_atom": 0, "magnetic_order": "none"}, "notes_on_the_results": {"notes": ["By Löwdin's projections, Br's p orbital along the axis of Vzz holds 1.83 electrons, and the two across it 1.80 each on average. These counts move charge from anions to cations, so they compare only between sites with like neighbours, and to about 0.03 electron. In our tests an imbalance of under 0.2 electron followed the gradient poorly."]}, "run_times": {"this_property": ["r²SCAN+rVV10 single point with electric field gradients (28 atoms, 48 k-points): 33 s on 16 vCPUs (Intel Xeon).", "r²SCAN+rVV10 single point (28 atoms, 48 k-points): 46 s on 16 vCPUs (Intel Xeon).", "Together these used 21 vCPU-minutes."]}}